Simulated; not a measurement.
{"formula": "TiCuIn", "space_group": "Cmcm", "property": "surface energy and work function", "of": {"face": "(0 0 1)", "termination": "TiCuIn, with TiCuIn at 2.13 Å beneath it as cut"}, "method": {"name": "r²SCAN on a slab", "program": "dft", "known_error": "In our r²SCAN tests on four faces of Fe and Ni, work functions were 0.25 to 1.0 eV too low, and Fe's mean surface energy matched measurement; other magnets' are untested."}, "notes": ["The slab was started in the crystal's magnetic order, and no other was tried at the face.", "The surface stress is rough: in our test on one face of a metal, it went from 0.8 to 1.9 N/m with the mesh and the thickness.", "The moments are sizes, for each element's outermost atoms, however deep those lie. Each is within a sphere whose radius is about 0.4 of its atom's shortest bond, so a change in that bond at the face changes the value by that alone.", "The cut breaks 17.3 Ti–In (3.01 to 3.02 Å), 8.7 Cu–Cu (3.01 to 3.02 Å), 8.7 Cu–In (2.70 Å), 8.7 Ti–Cu (2.68 Å), 4.3 In–In (3.04 Å) and 4.3 Ti–Ti (2.97 Å) bonds per nm², for the two new faces together.", "The slab is bare and stoichiometric. A learned potential (PET-OMat) chose its cut and starting positions, from which r²SCAN relaxed it. A reconstruction may have been missed, and no other thickness was tried."], "caution": "The crystal's structure or ground state is in some doubt; see the notes after the results.", "structure": {"cell": {"a": 4.271, "b": 10.818, "c": 4.254}, "sites": [["Ti", "4c", 0, 0.0958, 0.25], ["Cu", "4c", 0, 0.7541, 0.25], ["In", "4c", 0, 0.3998, 0.25]], "relaxed_in": "r²SCAN", "starting_structure": "a calculated one from the Open Quantum Materials Database", "slab": {"atoms": 36, "thickness_A": 12.8, "surface_cell": {"a": 5.81, "b": 8.39, "gamma": 71.4}}}, "values": {"surface_energy_J_per_m2": 1.43, "work_function_eV": 4.21, "tensile_surface_stress_averaged_over_directions_N_per_m": 1.7, "outer_atoms_move_out_from_slab_middle_A": {"Ti": -0.11, "Cu": -0.11, "In": 0.16}, "moment_within_spheres_of_topmost_atoms_μB": {"Ti": 0.99}, "their_moment_within_spheres_in_the_crystal_μB": {"Ti": 0.53}}, "ground_state": {"method": "r²SCAN", "program": "dft", "energy_above_hull_meV_per_atom": 43, "magnetic_order": "antiferromagnetic", "kind_of_order_is_decided_in_this_method": false}, "notes_on_the_results": {"notes": ["The remaining notes are on the crystal's structure and ground state.", "The magnetic order is undecided, since the lowest states are too close to rank with confidence. DFT often gives a metal weak moments that the real one lacks, so this one's may not be real."]}, "run_times": {"this_property": ["The learned potential PET-OMat, first guess at the structure, which DFT may not use (12 atoms): 10 s on 4 vCPUs (Intel Xeon).", "The learned potential PET-OMat, screening and relaxations of candidate slabs, 3 runs (at most 96 atoms): from 51 s (1 face) to 2.0 min (13 faces) on 16 vCPUs, summing to 4.0 min.", "r²SCAN relaxation in a fixed cell (24 atoms, 45 k-points, spin-polarised, cell with vacuum, 4 steps): 4 s on one H100 GPU.", "r²SCAN single point, 3 runs (spin-polarised): from 4 s (24 atoms, 91 k-points, cell with vacuum) to 4 s (12 atoms, 1,120 k-points) on one H100 GPU, summing to 13 s.", "r²SCAN relaxation in a fixed cell, 2 runs (spin-polarised, cell with vacuum, 4 steps): 64 s (36 atoms, 35 k-points) and 2.4 min (24 atoms, 63 k-points) on 16 vCPUs (Intel Xeon).", "r²SCAN single point, 2 runs (spin-polarised, cell with vacuum): 2.2 min (36 atoms, 70 k-points) and 4.3 min (24 atoms, 130 k-points) on 16 vCPUs (Intel Xeon).", "r²SCAN single point (12 atoms, 1,170 k-points, spin-polarised): 3.5 min on 4 vCPUs (Intel Xeon Platinum 8488C).", "Together these used 4.0 vCPU-hours and 17 s of an H100.", "These runs were for 3 cuts of its faces together."]}}